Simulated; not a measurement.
{"formula": "Ti3O3N2", "space_group": "Cmcm", "property": "point defect", "of": {"defect": "Ti vacancy", "site": ["Ti", "4c", 0, 0.1992, 0.25]}, "method": {"name": "HSE06 supercell at one k-point, with the atoms held where r²SCAN left them after a search in PBEsol, and corrected for its size", "program": "VASP 6.6.1, with our DFT code for the band gap and the permittivities, and pydefect 0.10.1 for the correction", "known_error": "This sort of defect wasn't checked systematically, but donors' levels deeper than 0.1 eV were 0.3 eV from measured ones on average, and anion vacancies' 0.5 eV."}, "notes": ["VASP then ran HSE06 on six of the defect's structures and on the perfect cell, with the atoms held. Those are the states that were stable in r²SCAN or might become so, and the hybrid hasn't tested any other charge. The valence-band top is the perfect cell's highest level, moved by r²SCAN's step from its k-point to the true top, and the gap of 2.7 eV is HSE06's by our DFT code.", "At a charge of −2 or above, the vacancy's holes can bond the anions around it in many ways. So further starting structures brought those anions together, or moved one towards the empty site. The most promising new structures, if any, were also relaxed in r²SCAN, and count where it finds them clearly lower. A still lower one isn't ruled out.", "Only the nearest neighbours are listed, so longer bonds may be left out.", "In such a compound of Ti, HSE06's gap may be too wide as well as too narrow, and the levels' depths err with it.", "The remaining notes are on the crystal's structure and ground state.", "The gap in r²SCAN is typically 20 to 30% too narrow, by our tests."], "caution": "Some of these results are doubtful; see the notes after them.", "values": {"host_band_gap_eV": 2.73, "stable_charges": null, "transition_levels": [{"charges": "+2/0", "above_valence_band_eV": null, "below_conduction_band_eV": null}, {"charges": "0/-4", "above_valence_band_eV": null, "below_conduction_band_eV": null}]}, "structure": {"cell": {"a": 3.814, "b": 9.749, "c": 9.833}, "sites": [["Ti", "4c", 0, 0.1992, 0.25], ["Ti", "8f", 0, 0.1433, 0.5528], ["O", "4c", 0, 0.7511, 0.25], ["O", "8f", 0, 0.0449, 0.118], ["N", "8f", 0, 0.3071, 0.0772]], "relaxed_in": "r²SCAN", "starting_structure": "a calculated one from the Materials Project"}, "ground_state": {"method": "r²SCAN", "program": "our DFT code", "energy_above_hull_meV_per_atom": 14, "magnetic_order": "none"}, "notes_on_the_results": {"notes": ["Charges from +2 to −4 were calculated, in a supercell of 80 atoms whose images lie 9.7 Å apart. There, at one mean-value k-point, away from Γ, VASP relaxed 56 defect structures with PBEsol, and then, with r²SCAN, the best at each charge that the defect held. A relaxation stops, often at its first step in the second functional, once it is predicted to gain under 4 meV more in the first or 8 meV in the second, and that gain is counted. One that runs out of steps may have up to 50 meV left. The size correction (after Kumagai and Oba) uses a static permittivity of 22 to 58 by axis. Of two sites it is on the one that is lowest at a charge of −4, by 0.28 eV in PBEsol. Its other charges were started only there, and on another site its levels may differ.", "As the Fermi level rises through the gap, the defect's charge seems to go from +2 to 0, then −4. (+2/0) isn't settled, and came out 1.88 eV above the valence-band top and 0.86 eV below the conduction-band bottom. It takes more than one electron at once (negative U), and there the charge +1 lies 0.16 eV higher. (0/−4) isn't settled: at a charge of −3, its hole might trap itself in so polar a crystal, and no distortion that would trap it was calculated. Whatever that state's energy, the charges −2 and −4 cross 1.30 eV above the valence-band top and 1.43 eV below the conduction-band bottom. The charge of 0 may not be stable at all, since the state at a charge of −3 may lie lower.", "Counting from the valence-band top, the study from r²SCAN's energies, in the same gap, has (+2/0) at 1.70 eV; (0/−4) unsettled at 1.71 eV.", "At a charge of −4, its 4 nearest O (at first 1.98 Å away) move about 0.15 Å outwards, and its 2 nearest N (at first 2.00 Å away) move about 0.2 Å outwards. At a charge of 0, one N atom nearby moves 2.9 Å, into the empty site, and then has 1 N at 1.20 Å. At a charge of +2, one N atom nearby moves 2.6 Å, and then has 1 N at 1.12 Å.", "At a charge of +2, HSE06 leaves a force of 1.7 eV/Å, net of any in the perfect cell, on an atom, so that state might gain up to some tenths of an eV by relaxing.", "These further numbers aren't settled. By HSE06's own states, at +2, +1, 0, −1, −2 and −4, (0/−4) lies 0.83 eV below the conduction-band bottom.", "Another form of this crystal is 4 meV per atom lower, so this one may be unstable to a distortion that this supercell can't hold."]}, "run_times": {"this_property": ["Our DFT code, r²SCAN single point (16 atoms, 48 k-points): 15 s on 4 vCPUs (Intel Xeon).", "Our DFT code, HSE06 single point with band energies (16 atoms, 81 k-points, bands at 3 k-points): 98 s on 16 vCPUs (AMD EPYC).", "Our DFT code, r²SCAN single point with band energies (16 atoms, 108 k-points, bands at 4 k-points): 11 s on 4 vCPUs (AMD EPYC).", "Our DFT code, r²SCAN DFPT Γ-point phonons, permittivity and Born charges with their ground state (16 atoms, 80 k-points, further k-points of its own for the field's response): 36 s on 16 vCPUs (AMD EPYC).", "pydefect, finite-size charge corrections, 50 runs: 2 to 4 s each on 4 vCPUs, summing to 2.2 min.", "Its runs, timed or not, include those on the perfect crystal, and the semilocal search for the defect's structures."]}}